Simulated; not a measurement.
{"formula": "SrMgPt2Zn2", "space_group": "P-3m1", "property": "orbital make-up of the electronic states", "method": {"name": "r²SCAN, with Löwdin's projections of the states", "program": "our DFT code", "known_error": "In our tests on 61 crystals, our DFT code and VASP agreed within 0.05 eV on a centre and 1 point on a share nine times in ten, but another choice of orbitals often changes a share by 10 to 60% of itself, and typically moves a centre by 0.1 eV, or by 0.3 for an early metal's d and 0.7 for a metal's p."}, "notes": ["Our DFT code projects the states on free atoms' orbitals, made orthogonal by Löwdin's method, and our own script averages over energy, so counts and shares are approximate.", "A shell's centre is the mean energy of the middle 80% of its filled states, over all its element's atoms, and its marks are the means around their 10% and 90% points. Its count includes its share of the bonds, so a formally empty shell has one too.", "In our tests against measurement (in arXiv:1505.05245 and arXiv:2007.11150), r²SCAN put the d states of Zn and Cd 1.6 to 3.2 eV too high.", "Energies are from the Fermi level, and states are counted down to −12 eV, or −17 for Zn 3d. A shell may have gaps between its marks, so its centre is a mean and needn't be a level. Weight in a distant band can pull a mark far out, and the centre too.", "Densities of states are of both spins, and are converged to about 5%, except beside narrow peaks and in dips. Those at the Fermi level are averaged over about 0.1 eV, so beside a steep edge they take in its tail.", "The empty d shell of Sr is projected on for the shares, and not for the counts.", "The d shell of Sr is wide enough to take in part of the neighbours' states, so its weight at the Fermi level can be too high.", "These states are calculated without spin–orbit coupling, which would split Pt 5d."], "caution": "Some of these results are doubtful; see the notes after them.", "values": {"filled_shells": {"Pt 5d": {"electrons_per_atom": 9.5, "centre_eV": -3.03, "lower_mark_eV": -4.8, "upper_mark_eV": -2.1}, "Zn 3d": {"electrons_per_atom": 10.0, "centre_eV": -7.33, "lower_mark_eV": -7.5, "upper_mark_eV": -6.8}}, "states_at_the_fermi_level_per_eV_per_atom": 0.34, "mean_states_per_eV_per_atom_in_ranges_from_the_fermi_level": {"−1.5 to 0 eV": 0.32, "−0.3 to 0 eV": 0.31, "0 to 0.3 eV": 0.37, "0 to 1.5 eV": 0.38}, "shares_at_the_fermi_level_percent": {"Sr 4d": 22, "Pt 5d": 14, "Zn 3d": 1, "the rest": 63}, "states_at_the_fermi_level_per_eV_per_atom_of_its_element": {"Sr 4d": 0.45, "Pt 5d": 0.14, "Zn 3d": 0.007}}, "structure": {"cell": {"a": 4.371, "c": 7.2}, "sites": [["Sr", "1a", 0, 0, 0], ["Mg", "1b", 0, 0, 0.5], ["Pt", "2d", "1/3", "2/3", 0.3072], ["Zn", "2d", "1/3", "2/3", 0.6815]], "relaxed_in": "r²SCAN", "starting_structure": "a calculated one from the Alexandria database"}, "ground_state": {"method": "r²SCAN", "program": "our DFT code", "energy_above_hull_meV_per_atom": 0, "magnetic_order": "none"}, "notes_on_the_results": {"notes": ["Within 1.5 eV of the Fermi level the density of states, per eV and atom and averaged over about 0.1 eV, is highest (0.43) at +0.90 eV. Within 1.5 eV of the Fermi level it is lowest (0.26) at −0.60 eV.", "The rest of the states lies in shells that aren't named, such as most elements' outer s, or in no orbital, as between the atoms. At the Fermi level it is so large that the named shells are a poor description. Most metals' empty p shells aren't projected on, so their neighbours' counts and shares take in part of that weight."]}, "run_times": {"this_property": ["Our DFT code, r²SCAN single point with density of states, 2 runs (6 atoms, 405 k-points, 2,601-point k-mesh for the density of states): 34 to 35 s each on 4 vCPUs (AMD EPYC).", "Of these, the runs added for the analysis of the shells (methods run: r²SCAN) used 2.3 vCPU-minutes.", "Of these, the runs added for the analysis of the Fermi level (methods run: r²SCAN) used 2.3 vCPU-minutes.", "A calculation may also rest on runs that weren't added for it."]}}